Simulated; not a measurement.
{"formula": "Cu6ScO8", "space_group": "Fm-3m", "property": "magnetic ground state among collinear orders", "method": {"name": "r²SCAN", "program": "dft", "known_error": "On oxides and halides that come out as metals without a U in our tests, it told rightly whether a magnet has a net moment or is an antiferromagnet in 25 of 44, and gave moments to 32 of 38 that have no magnetic order. Its competing phases and elements may have used one too. Put on one zero, their energies agreed within 0.13 meV per atom in nine of ten, but about one magnetic run in fifty ended in another state."}, "notes": ["The moments are spins alone, and a site's is that within a sphere whose radius is about 0.4 of its atom's shortest bond.", "The polarisation is averaged over about 0.1 eV.", "Without a U, r²SCAN can turn an insulating oxide or halide with moments into a metal.", "r²SCAN can give a metal moments that are too large, or that the real one lacks, and can choose the wrong order."], "caution": "Some of these results are doubtful; see the notes after them.", "values": {"magnetic_order": "ferrimagnetic", "kind_of_order_is_decided_in_this_method": true, "net_moment_μB_per_formula_unit": 0.92, "magnetisation_T": 0.057, "site_moments_μB": {"Cu": [0.54, -0.34], "O": [0.19, -0.01]}, "spin_polarisation_at_fermi_level_percent": 3, "list_of_orders": [{"order": "the ground state's order (spins opposed in half of the Cu–Cu pairs at 3.21 Å and all at 4.55 Å)", "energy_meV_per_magnetic_atom": -49}, {"order": "spins opposed in 2/3 of the Cu–Cu pairs at 3.21 Å and none at 4.55 Å", "energy_meV_per_magnetic_atom": -45}, {"order": "spins opposed in 1/3 of the Cu–Cu pairs at 3.21 Å and 4/9 at 4.55 Å", "energy_meV_per_magnetic_atom": -38}, {"order": "spins opposed in half of the Cu–Cu pairs at 3.21 Å and 5/9 at 4.55 Å", "energy_meV_per_magnetic_atom": -38}, {"order": "parallel spins", "energy_meV_per_magnetic_atom": 0}]}, "structure": {"cell": {"a": 9.092}, "sites": [["Cu", "24d", 0, 0.25, 0.25], ["Sc", "4a", 0, 0, 0], ["O", "32f", 0.1407, 0.1407, 0.1407]], "relaxed_in": "r²SCAN", "starting_structure": "a calculated one, made by putting other elements into a structure from the Materials Project or the Crystallography Open Database and relaxing it with the learned potential PET-OMat"}, "ground_state": {"method": "r²SCAN", "program": "dft", "energy_above_hull_meV_per_atom": 18}, "notes_on_the_results": {"notes": ["By their coarse meshes of k-points, the list's energies can be several meV off.", "Spins are opposed in half of the Cu–Cu pairs at 3.21 Å and in all at 4.55 Å.", "This is the lowest state found from 11 collinear starts. The list's distances and energies, per Cu, are from rougher runs with fewer k-points, on the structure relaxed from parallel spins. With the two compared states relaxed and with the full k-points, this state lies 53 meV per Cu below parallel spins. The list leaves out further states, from −37 up.", "In its magnetic order, a distortion strains the crystal by up to 0.3% and shifts atoms by up to 0.03 Å, which is averaged out in the structure that is given. Before that averaging, half of Cu has 4 O (2 at 1.90 and 2 at 1.92 Å) and half has 4 O at 1.89 Å.", "It isn't a half-metal: the majority spin has a gap of 0.49 eV, but the Fermi level lies 0.07 eV below it."]}}